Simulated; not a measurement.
{"formula": "FeSe2", "space_group": "Pa-3", "property": "infrared spectrum", "method": {"name": "r²SCAN, from the harmonic vibrations at Γ and the Born charges", "program": "dft", "known_error": "In our tests of r²SCAN on 200 measured infrared and Raman lines of 41 crystals, half of the frequencies were within 1.6% and nine in ten within 7%, soft ones worst, but no intensity was compared with a measurement."}, "notes": ["By symmetry, the optical modes are Ag + Eg + 3Tg, seen in Raman spectra alone; 5Tu, seen in infrared spectra alone; and 2Au + 2Eu, seen in neither.", "Only a few kinds of bond are examined in naming a mode's motion, so it may also stretch others.", "The lines are at their harmonic, transverse frequencies. Stability away from Γ wasn't calculated. Intensities are areas, averaged over directions and for a mole of the formula as it's written. A relative one has the largest as 100, and is null where symmetry forbids the line. Only the main shares of the kinetic energy are given.", "The remaining notes are on the crystal's structure and ground state.", "A real form can lie above another if it is made at high pressure or temperature. DFT can also misrank two forms, as r²SCAN puts rutile above anatase, and hcp Co above bcc."], "caution": "The crystal's structure or ground state is in some doubt; see the notes after the results.", "structure": {"cell": {"a": 5.771}, "sites": [["Fe", "4a", 0, 0, 0], ["Se", "8c", 0.3775, 0.3775, 0.3775]], "relaxed_in": "r²SCAN", "starting_structure": "a calculated one from the Materials Project"}, "values": {"infrared_active_lines": 5, "strongest_line_cm-1": 309, "its_intensity_km_per_mol": 886, "total_intensity_km_per_mol": 1065, "highest_polar_longitudinal_frequency_cm-1": 339, "lines": [{"frequency_cm-1": 148, "symmetry": "Tu", "relative_intensity": 0, "raman_active": false, "kinetic_energy": "Se 82%, Fe 18%"}, {"frequency_cm-1": 152, "symmetry": "Au", "relative_intensity": null, "raman_active": false, "kinetic_energy": "Se 81%, Fe 19%"}, {"frequency_cm-1": 176, "symmetry": "Eu", "relative_intensity": null, "raman_active": false, "kinetic_energy": "Se 77%, Fe 23%"}, {"frequency_cm-1": 196, "symmetry": "Eg", "relative_intensity": null, "raman_active": true, "kinetic_energy": "Se 100%"}, {"frequency_cm-1": 201, "symmetry": "Tg", "relative_intensity": null, "raman_active": true, "kinetic_energy": "Se 100%"}, {"frequency_cm-1": 213, "symmetry": "Tu", "relative_intensity": 6, "raman_active": false, "kinetic_energy": "Se 85%"}, {"frequency_cm-1": 219, "symmetry": "Tg", "relative_intensity": null, "raman_active": true, "kinetic_energy": "Se 100%"}, {"frequency_cm-1": 230, "symmetry": "Ag", "relative_intensity": null, "raman_active": true, "kinetic_energy": "Se 100%", "motion": "stretches Se–Se"}, {"frequency_cm-1": 248, "symmetry": "Au", "relative_intensity": null, "raman_active": false, "kinetic_energy": "Fe 81%, Se 19%", "motion": "stretches Fe–Se"}, {"frequency_cm-1": 255, "symmetry": "Tu", "relative_intensity": 7, "raman_active": false, "kinetic_energy": "Fe 75%, Se 25%", "motion": "stretches Fe–Se"}, {"frequency_cm-1": 264, "symmetry": "Tg", "relative_intensity": null, "raman_active": true, "kinetic_energy": "Se 100%", "motion": "stretches Se–Se"}, {"frequency_cm-1": 276, "symmetry": "Eu", "relative_intensity": null, "raman_active": false, "kinetic_energy": "Fe 77%, Se 23%", "motion": "stretches Fe–Se"}, {"frequency_cm-1": 277, "symmetry": "Tu", "relative_intensity": 7, "raman_active": false, "kinetic_energy": "Fe 91%", "motion": "stretches Fe–Se"}, {"frequency_cm-1": 309, "symmetry": "Tu", "relative_intensity": 100, "raman_active": false, "kinetic_energy": "Fe 75%, Se 25%", "motion": "stretches Fe–Se"}]}, "ground_state": {"method": "r²SCAN", "program": "dft", "energy_above_hull_meV_per_atom": 52, "magnetic_order": "none"}, "notes_on_the_results": {"notes": ["The Born charges, as means over directions and each element's atoms, are −3.81 for Fe and 1.91 for Se. A flat surface's strongest phonon polariton, at which the permittivity is −1, lies at 337 cm⁻¹.", "The remaining notes are on the crystal's structure and ground state.", "Another structure of this formula, a measured one (COD 9017436) in space group Pnnm, lies 31 meV per atom below the crystal.", "In r²SCAN, a gap as narrow as this crystal's is often half the real one, or less."]}, "run_times": {"this_property": ["r²SCAN DFPT Γ-point phonons, permittivity and Born charges with their ground state (12 atoms, 250 k-points, further k-points of its own for the field's response): 2.2 min on 16 vCPUs (Intel Xeon)."]}}